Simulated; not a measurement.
{"material": "amorphous SiO₂/largely crystalline HfO₂ with an oxide layer of 50% Ba and 50% Te", "family": "dipole layers between amorphous silica and largely crystalline hafnia", "design": {"dopant": "Te", "codopant": "Ba", "share": 50}, "added_cations_1e14_per_cm2": {"Ba": 3.63, "Te": 3.63}, "method": "Learned potentials made this structure. NEP89 quenched the two films, and PET-MAD relaxed them, and then, with every mass set to 25 u, melted the middle of the stack at 5000 K, held it at 3200 K for 4.5 ps, cooled it to 1400 K in 9 ps and then to 100 K, and relaxed it. r²SCAN at 500 eV (PAW, Γ point, dipole correction) then relaxed it for up to 12 steps, towards 0.12 eV/Å. Atoms tagged 0 stayed where the potentials put them, and those tagged 2 moved as one body. The undoped stacks' and crystalline oxides' values were calculated beforehand in the DFT code, with the same PAW files. A threshold shift is the vacuum step of a blank, which is the same stack with a layer of HfO₂, less this stack's.", "check_against_measurements": "This method missed its check: for six elements, differences between mean shifts were 0.32 V off, where 0.25 was allowed and predicting no change gives 0.44. That supports a large change's direction, and not its size. The other quantities are unchecked. No measured shift was compared for Ba. No measured shift was compared for Te.", "limits": "There is no silicon channel, gate metal or fixed charge, and the layer was put at the interface by hand. The potentials have no explicit long-range electrostatics. PET-MAD's energies favour large dipoles more than r²SCAN's do, so it probably exaggerates differences between layers. The slab's free faces can set its gap. The melt's height is fixed by an assumed volume for each oxide, which the added thickness mostly repeats.", "note": "This is one small glass. Its step scatters from glass to glass by 0.6 to 1.2 V, depending on the layer, so only the mean of many is a prediction. A state's shares are as the DFT code divides it among the atoms, and another division would give other shares.", "zero_of_the_shifts": "The blank only adds HfO₂ to HfO₂, which should shift nothing, yet its vacuum step lies 0.26 ± 0.05 V from that of the stack with no layer, for an unknown cause. So the zero of these shifts is unsure by about that much, and those from the blank were mostly more negative than the measured ones.", "threshold_shift_of_all_cells_V": {"mean": -1.042, "standard_error": 0.08, "cells": 127, "mean_from_the_stack_with_no_layer": -0.766}, "r2SCAN": {"vacuum_step_hafnia_less_silica_eV": -0.955, "slab_gap_eV": 3.531, "highest_filled_state_shares": {"O": 0.95, "Si": 0.04, "Hf": 0.0, "Te": 0.01, "Ba": 0.0}, "lowest_empty_state_shares": {"O": 0.45, "Si": 0.01, "Hf": 0.05, "Te": 0.46, "Ba": 0.03}, "threshold_shift_V": -0.335, "largest_force_left_eV_per_angstrom": 0.118, "dopants": {"Ba": {"effective_coordination_number": 5.67, "oxygen_bond_angstrom": 2.699, "share_of_its_oxygens_on_Si": 0.7, "share_of_its_oxygens_on_Hf": 0.22}, "Te": {"effective_coordination_number": 3.0, "oxygen_bond_angstrom": 1.907, "share_of_its_oxygens_on_Si": 0.5, "share_of_its_oxygens_on_Hf": 0.21}}, "Si_O_Si_bridges": 41, "oxygens_on_one_Si": 14, "O_O_bonds": 0}, "structure_from_the_learned_potentials": {"cell_angstrom": [10.5, 10.5, 30.0], "elements": "O O O Si O Si Si Si Si O O O Si O O Si O O Si O Si O O Si O Si O Si O Si O O O O O Si O O Si O Si O O O O O O Si O O O O O O O Si O Si Si Si Si O Si O O O O O Si O O O O Hf O Hf Hf O O O O O O O O O Hf Hf O O O Hf O Hf O O O O Hf O Hf O O O Hf O Hf Hf O O O O Hf Hf Hf O Hf Hf O Hf O O O Hf Hf Hf O O O Hf O Hf O O O O O O O O Hf O O O O Te Te O O O Ba O O O Ba O Ba Ba Te O O O O Te", "tags": "10100111100101111100001100001000111111010101001000010001111010110101010022122122122221112121112222212211211121221221111211112212122111212111122211111111111111111111", "positions_angstrom": [[2.92, 5.112, 10.232], [8.64, 5.703, 7.646], [2.163, 9.801, 9.308], [5.654, 4.928, 6.836], [6.681, 10.021, 8.945], [6.121, 1.049, 9.255], [0.637, 2.646, 10.905], [3.773, 6.297, 10.889], [1.616, 4.822, 9.318], [6.353, 4.644, 8.282], [8.553, 8.902, 7.528], [0.232, 3.048, 16.469], [1.719, 0.686, 8.627], [9.117, 9.492, 10.254], [1.32, 5.739, 12.658], [9.29, 9.109, 11.888], [4.943, 1.166, 10.293], [7.906, 8.416, 12.534], [2.967, 1.622, 6.058], [2.766, 3.223, 5.747], [8.082, 9.222, 9.025], [2.188, 3.916, 8.116], [7.309, 7.82, 9.552], [1.621, 3.005, 17.29], [8.873, 7.211, 5.499], [7.969, 4.474, 8.493], [9.904, 9.843, 5.487], [2.728, 4.519, 6.7], [1.646, 2.97, 12.18], [0.227, 0.651, 6.028], [0.451, 7.987, 6.868], [4.494, 1.259, 5.564], [7.244, 3.028, 12.239], [9.768, 10.336, 12.734], [8.227, 4.274, 10.086], [3.093, 8.508, 9.303], [1.328, 1.585, 9.923], [10.338, 7.826, 12.031], [8.563, 2.838, 6.105], [0.03, 9.849, 15.904], [8.208, 5.837, 6.075], [7.475, 1.759, 9.871], [2.876, 1.287, 7.652], [5.634, 8.854, 11.487], [8.455, 3.114, 7.718], [5.592, 3.574, 5.971], [4.207, 5.771, 12.363], [9.53, 8.482, 6.314], [0.432, 0.506, 7.643], [6.58, 5.996, 6.028], [1.726, 0.815, 5.366], [2.905, 7.665, 10.708], [4.114, 5.325, 6.962], [0.811, 6.047, 8.654], [7.326, 1.817, 5.689], [0.44, 6.996, 13.278], [5.74, 7.536, 13.79], [6.356, 8.842, 12.962], [5.79, 8.079, 10.052], [1.43, 6.865, 7.402], [8.103, 2.814, 10.909], [1.761, 5.754, 6.251], [1.606, 4.234, 13.243], [9.62, 2.343, 11.359], [8.563, 4.352, 5.419], [5.237, 6.535, 10.245], [5.712, 1.647, 7.803], [4.658, 8.771, 9.112], [5.797, 2.002, 6.232], [1.448, 7.8, 14.293], [2.737, 7.598, 8.033], [9.898, 2.016, 5.724], [8.213, 3.011, 22.821], [9.687, 10.01, 24.206], [0.251, 3.843, 14.086], [9.689, 3.01, 24.206], [1.85, 8.26, 23.102], [6.801, 8.32, 20.944], [0.483, 4.758, 24.573], [2.963, 6.51, 22.818], [8.373, 4.198, 15.435], [5.684, 6.512, 22.624], [8.542, 1.261, 24.634], [3.29, 4.76, 24.632], [8.211, 6.513, 22.822], [6.642, 3.161, 18.92], [5.344, 2.998, 20.506], [2.696, 8.249, 19.122], [0.482, 8.261, 24.576], [6.755, 6.489, 19.021], [5.683, 10.01, 22.625], [5.317, 9.966, 20.461], [3.907, 2.988, 19.045], [0.181, 6.499, 20.517], [0.436, 3.009, 22.618], [5.731, 1.26, 24.581], [2.965, 3.01, 22.817], [8.542, 8.262, 24.634], [4.437, 3.009, 24.208], [4.24, 8.249, 20.685], [7.1, 1.262, 23.11], [3.289, 1.261, 24.631], [2.955, 4.293, 14.126], [1.47, 6.476, 19.012], [7.102, 4.761, 23.108], [4.993, 0.625, 16.476], [5.335, 6.529, 20.474], [0.098, 10.006, 20.511], [0.434, 10.009, 22.619], [6.811, 4.745, 21.002], [0.434, 6.511, 22.619], [8.543, 4.763, 24.633], [8.091, 8.166, 19.407], [7.098, 8.262, 23.111], [1.852, 4.759, 23.102], [1.556, 1.314, 20.932], [2.805, 4.87, 19.241], [2.78, 1.141, 19.243], [1.324, 3.058, 18.937], [4.434, 10.01, 24.209], [1.546, 8.242, 20.913], [6.819, 1.194, 20.768], [9.505, 4.772, 20.829], [8.027, 4.796, 19.424], [1.851, 1.261, 23.102], [9.687, 6.511, 24.205], [9.519, 8.215, 20.815], [5.731, 4.76, 24.578], [1.562, 4.731, 20.938], [4.434, 6.509, 24.208], [5.686, 3.01, 22.624], [8.094, 1.358, 19.176], [9.22, 6.483, 18.958], [3.91, 9.986, 18.932], [3.289, 8.26, 24.63], [3.972, 6.515, 18.878], [0.482, 1.261, 24.573], [9.529, 1.289, 20.691], [4.294, 4.789, 20.725], [1.407, 10.02, 19.036], [0.102, 3.025, 20.55], [2.962, 10.011, 22.818], [8.211, 10.011, 22.822], [5.73, 8.26, 24.583], [2.322, 8.293, 17.021], [6.472, 10.097, 16.707], [1.746, 9.332, 15.563], [7.666, 1.044, 17.057], [9.033, 9.969, 19.054], [6.522, 9.701, 18.683], [7.501, 5.57, 12.923], [4.288, 1.205, 20.744], [6.264, 10.239, 13.733], [5.516, 4.943, 14.681], [9.23, 1.363, 14.522], [0.503, 4.056, 10.149], [4.915, 1.77, 12.556], [5.073, 3.217, 16.691], [4.172, 6.112, 14.231], [2.553, 4.34, 17.177], [9.145, 3.087, 18.979], [2.438, 1.622, 17.191], [9.727, 6.319, 14.14], [10.078, 4.832, 15.643]]}, "structure_after_r2SCAN": {"cell_angstrom": [10.5, 10.5, 30.0], "elements": "O O O Si O Si Si Si Si O O O Si O O Si O O Si O Si O O Si O Si O Si O Si O O O O O Si O O Si O Si O O O O O O Si O O O O O O O Si O Si Si Si Si O Si O O O O O Si O O O O Hf O Hf Hf O O O O O O O O O Hf Hf O O O Hf O Hf O O O O Hf O Hf O O O Hf O Hf Hf O O O O Hf Hf Hf O Hf Hf O Hf O O O Hf Hf Hf O O O Hf O Hf O O O O O O O O Hf O O O O Te Te O O O Ba O O O Ba O Ba Ba Te O O O O Te", "tags": "10100111100101111100001100001000111111010101001000010001111010110101010022122122122221112121112222212211211121221221111211112212122111212111122211111111111111111111", "positions_angstrom": [[2.946, 5.134, 10.192], [8.64, 5.703, 7.646], [2.165, 9.806, 9.312], [5.654, 4.928, 6.836], [6.681, 10.021, 8.945], [6.133, 1.046, 9.238], [0.625, 2.632, 10.903], [3.769, 6.313, 10.894], [1.619, 4.822, 9.317], [6.353, 4.644, 8.282], [8.553, 8.902, 7.528], [-0.574, 2.844, 16.172], [1.719, 0.686, 8.627], [9.134, 9.54, 10.198], [1.292, 5.667, 12.51], [9.346, 9.086, 11.796], [4.957, 1.159, 10.277], [7.937, 8.467, 12.486], [2.967, 1.622, 6.058], [2.766, 3.223, 5.747], [8.082, 9.222, 9.025], [2.188, 3.916, 8.116], [7.31, 7.836, 9.58], [0.821, 2.704, 16.955], [8.873, 7.211, 5.499], [7.969, 4.474, 8.493], [9.904, 9.843, 5.487], [2.728, 4.519, 6.7], [1.672, 2.936, 12.148], [0.227, 0.651, 6.028], [0.451, 7.987, 6.868], [4.494, 1.259, 5.564], [7.145, 2.894, 12.164], [9.932, 10.267, 12.635], [8.202, 4.25, 10.09], [3.084, 8.509, 9.302], [1.309, 1.58, 9.912], [10.267, 7.715, 11.781], [8.563, 2.838, 6.105], [-0.533, 9.558, 15.578], [8.208, 5.837, 6.075], [7.515, 1.726, 9.801], [2.876, 1.287, 7.652], [5.651, 8.95, 11.502], [8.455, 3.114, 7.718], [5.592, 3.574, 5.971], [4.179, 5.777, 12.37], [9.53, 8.482, 6.314], [0.432, 0.506, 7.643], [6.58, 5.996, 6.028], [1.726, 0.815, 5.366], [2.904, 7.682, 10.715], [4.114, 5.325, 6.962], [0.811, 6.047, 8.654], [7.326, 1.817, 5.689], [0.343, 6.905, 13.054], [5.744, 7.533, 13.754], [6.402, 8.802, 12.953], [5.792, 8.136, 10.072], [1.43, 6.865, 7.402], [8.081, 2.766, 10.878], [1.761, 5.754, 6.251], [1.569, 4.211, 13.196], [9.6, 2.34, 11.354], [8.563, 4.352, 5.419], [5.258, 6.586, 10.31], [5.712, 1.647, 7.803], [4.649, 8.781, 9.12], [5.797, 2.002, 6.232], [1.308, 7.792, 14.01], [2.737, 7.598, 8.033], [9.898, 2.016, 5.724], [7.323, 2.746, 22.41], [8.797, 9.744, 23.795], [0.242, 3.794, 14.026], [8.798, 2.745, 23.795], [0.959, 7.994, 22.692], [5.949, 8.068, 20.508], [-0.407, 4.493, 24.162], [2.072, 6.244, 22.407], [8.085, 4.158, 14.792], [4.794, 6.246, 22.213], [7.652, 0.996, 24.223], [2.4, 4.495, 24.221], [7.321, 6.248, 22.411], [5.79, 2.877, 18.503], [4.505, 2.743, 20.104], [1.901, 7.998, 18.742], [-0.408, 7.995, 24.165], [5.911, 6.235, 18.601], [4.792, 9.745, 22.214], [4.504, 9.738, 20.034], [3.066, 2.733, 18.664], [-0.678, 6.239, 20.095], [-0.454, 2.744, 22.207], [4.841, 0.994, 24.17], [2.075, 2.745, 22.406], [7.652, 7.997, 24.224], [3.546, 2.744, 23.797], [3.407, 8.003, 20.258], [6.21, 0.996, 22.699], [2.399, 0.996, 24.22], [2.916, 4.32, 14.089], [0.643, 6.232, 18.605], [6.211, 4.496, 22.697], [4.37, 0.463, 15.76], [4.502, 6.274, 20.058], [-0.739, 9.729, 20.094], [-0.457, 9.744, 22.208], [5.948, 4.48, 20.575], [-0.456, 6.245, 22.208], [7.653, 4.497, 24.222], [7.254, 7.921, 18.979], [6.208, 7.996, 22.7], [0.962, 4.493, 22.692], [0.673, 1.03, 20.546], [1.964, 4.619, 18.882], [1.949, 0.879, 18.903], [0.507, 2.718, 18.581], [3.543, 9.744, 23.798], [0.675, 7.979, 20.513], [5.962, 0.958, 20.394], [8.637, 4.512, 20.413], [7.184, 4.526, 19.005], [0.96, 0.995, 22.691], [8.797, 6.245, 23.794], [8.648, 7.947, 20.4], [4.841, 4.494, 24.167], [0.681, 4.467, 20.523], [3.544, 6.243, 23.797], [4.796, 2.744, 22.213], [7.233, 1.042, 18.773], [8.379, 6.223, 18.535], [3.118, 9.766, 18.517], [2.399, 7.995, 24.219], [3.15, 6.232, 18.479], [-0.408, 0.996, 24.162], [8.653, 0.998, 20.275], [3.437, 4.535, 20.343], [0.609, 9.753, 18.647], [-0.788, 2.744, 20.144], [2.071, 9.745, 22.407], [7.321, 9.746, 22.41], [4.84, 7.995, 24.172], [1.737, 8.098, 16.671], [5.816, 9.926, 16.156], [1.238, 9.286, 15.315], [6.982, 0.845, 16.579], [8.257, 9.686, 18.608], [5.763, 9.673, 18.287], [7.319, 5.528, 12.678], [3.429, 0.953, 20.375], [6.328, 10.17, 13.836], [5.398, 4.965, 14.738], [8.789, 1.22, 14.318], [0.508, 4.047, 10.146], [4.801, 1.663, 12.526], [4.198, 2.99, 16.33], [4.101, 6.123, 14.229], [1.703, 4.066, 16.822], [8.291, 2.807, 18.58], [1.653, 1.339, 16.798], [9.612, 6.229, 13.876], [9.702, 4.744, 15.374]]}, "run_times": ["melt and quench of 2 cells with the learned potential PET-MAD, 64 runs (164 atoms): 2,436 to 5,922 s each on 4 vCPUs (AMD EPYC, Intel Xeon).", "r²SCAN relaxation, 127 runs (164 atoms): 134 to 1,048 s each on 16 vCPUs (AMD EPYC, Intel Xeon).", "HSE06 single point, 4 runs (164 atoms): 400 to 877 s each on 16 vCPUs (AMD EPYC, Intel Xeon)."]}